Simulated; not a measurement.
{"material": "amorphous SiO₂/largely crystalline HfO₂ with an oxide layer of 50% Ag and 50% Dy", "family": "dipole layers between amorphous silica and largely crystalline hafnia", "design": {"dopant": "Ag", "codopant": "Dy", "share": 50}, "added_cations_1e14_per_cm2": {"Ag": 3.63, "Dy": 3.63}, "method": "Learned potentials made this structure. NEP89 quenched the two films, and PET-MAD relaxed them, and then, with every mass set to 25 u, melted the middle of the stack at 5000 K, held it at 3200 K for 4.5 ps, cooled it to 1400 K in 9 ps and then to 100 K, and relaxed it. r²SCAN in our DFT code at 500 eV (PAW, Γ point, dipole correction) then relaxed it for up to 12 steps, towards 0.12 eV/Å. Atoms tagged 0 stayed where the potentials put them, and those tagged 2 moved as one body. The undoped stacks' and crystalline oxides' values were calculated beforehand in our DFT code, with the same PAW files. A threshold shift is the vacuum step of a blank, which is the same stack with a layer of HfO₂, less this stack's. The learned potential is poor for open 4f shells, so it melted Y in place of Dy, and only the DFT relaxation tells the two apart. There Dy is trivalent, with its 4f electrons held in the core, so their levels are left out of the gap.", "check_against_measurements": "This method missed its check: for six elements, differences between mean shifts were 0.32 V off, where 0.25 was allowed and predicting no change gives 0.44. That supports a large change's direction, and not its size. The other quantities are unchecked. No measured shift was compared for Ag. Measured with Dy alone, in other stacks: about −0.25 V from a 1 nm cap, of which an unknown share reached the interface (Van Elshocht et al., Journal of Vacuum Science and Technology B 27, 209, 2009).", "limits": "There is no silicon channel, gate metal or fixed charge, and the layer was put at the interface by hand. The potentials have no explicit long-range electrostatics. PET-MAD's energies favour large dipoles more than r²SCAN's do, so it probably exaggerates differences between layers. The slab's free faces can set its gap. The melt's height is fixed by an assumed volume for each oxide, which the added thickness mostly repeats.", "note": "This is one small glass. Its step scatters from glass to glass by 0.6 to 1.2 V, depending on the layer, so only the mean of many is a prediction. A state's shares are as our DFT code divides it among the atoms, and another division would give other shares.", "caution": "Some of these results are doubtful; see the notes after them.", "zero_of_the_shifts": "The blank only adds HfO₂ to HfO₂, which should shift nothing, yet its vacuum step lies 0.26 ± 0.05 V from that of the stack with no layer, for an unknown cause. So the zero of these shifts is unsure by about that much, and those from the blank were mostly more negative than the measured ones.", "threshold_shift_of_all_cells_V": {"mean": -0.834, "standard_error": 0.084, "cells": 120, "mean_from_the_stack_with_no_layer": -0.566}, "r2SCAN": {"vacuum_step_hafnia_less_silica_eV": 1.214, "slab_gap_eV": 1.792, "highest_filled_state_shares": {"O": 0.94, "Si": 0.0, "Hf": 0.05, "Ag": 0.01, "Dy": 0.0}, "lowest_empty_state_shares": {"O": 0.44, "Si": 0.06, "Hf": 0.0, "Ag": 0.49, "Dy": 0.0}, "threshold_shift_V": -2.164, "largest_force_left_eV_per_angstrom": 0.091, "dopants": {"Ag": {"effective_coordination_number": 2.88, "oxygen_bond_angstrom": 2.304, "share_of_its_oxygens_on_Si": 0.55, "share_of_its_oxygens_on_Hf": 0.45}, "Dy": {"effective_coordination_number": 4.79, "oxygen_bond_angstrom": 2.243, "share_of_its_oxygens_on_Si": 0.21, "share_of_its_oxygens_on_Hf": 0.84}}, "Si_O_Si_bridges": 45, "oxygens_on_one_Si": 6, "O_O_bonds": 0}, "structure_from_the_learned_potentials": {"cell_angstrom": [10.5, 10.5, 29.0], "elements": "O O O O Si O O Si O O O Si O O Si O O Si O O O O O O O O O O Si O Si O Si O O Si O Si O O O O Si O Si O O Si O O Si Si Si O O Si O O O O O Si Si O Si Si O Si Si Si O O O O O O O O O O Hf Hf Hf Hf Hf O Hf O O Hf Hf O O O O O O O O Hf O O O Hf Hf O Hf O O Hf Hf O Hf O O Hf O O O O O O Hf O O Hf Hf Hf O O Hf Hf Hf O Hf O O O O O O O O O Ag Dy Ag O O Ag Ag Dy O O O Dy O Dy O O", "tags": "0100001010110000100011001011011001110111011010101010100011111110001101102121212122212111221212222211221212211112222121111221121121112222111112211111111111111111", "positions_angstrom": [[1.927, 1.31, 7.732], [7.047, 9.251, 12.378], [3.949, 4.829, 5.96], [0.362, 1.265, 5.611], [1.901, 1.433, 6.099], [4.692, 8.739, 5.476], [7.336, 5.866, 12.327], [2.369, 4.428, 6.09], [1.348, 0.974, 12.309], [0.579, 6.617, 7.534], [0.374, 6.356, 12.258], [5.723, 5.775, 12.808], [9.398, 4.539, 7.311], [5.057, 4.369, 8.161], [8.849, 8.543, 6.156], [2.846, 0.21, 5.584], [1.062, 8.916, 11.977], [0.757, 1.27, 8.848], [10.086, 7.746, 5.435], [2.122, 8.178, 5.955], [9.46, 10.499, 11.733], [8.856, 4.175, 10.938], [7.41, 8.107, 5.523], [7.438, 3.297, 8.537], [5.231, 2.446, 9.826], [5.612, 6.641, 6.77], [4.725, 7.872, 9.553], [2.407, 7.084, 10.621], [5.364, 5.053, 6.73], [0.506, 3.537, 12.12], [4.491, 2.807, 13.057], [6.166, 9.104, 7.594], [8.04, 3.655, 7.06], [2.976, 3.086, 12.516], [0.363, 5.064, 9.663], [8.912, 7.933, 9.336], [9.86, 1.13, 8.043], [0.547, 10.354, 11.466], [5.014, 1.501, 12.187], [0.457, 2.59, 9.754], [2.357, 2.89, 5.537], [8.095, 9.154, 9.964], [7.774, 5.389, 10.821], [6.804, 4.389, 6.249], [1.512, 2.474, 12.873], [1.598, 4.3, 7.546], [3.914, 8.906, 11.925], [5.981, 8.136, 6.287], [7.208, 0.945, 10.881], [1.528, 5.65, 5.336], [5.621, 1.133, 10.703], [9.491, 1.085, 6.456], [6.05, 3.664, 9.239], [8.904, 10.156, 6.004], [3.611, 9.394, 7.782], [0.962, 7.053, 6.017], [5.344, 4.194, 12.932], [10.392, 7.813, 9.982], [8.196, 6.51, 9.749], [0.96, 0.064, 9.893], [6.371, 4.754, 10.345], [7.942, 10.038, 11.33], [3.938, 7.655, 10.976], [8.875, 8.168, 7.73], [4.966, 9.235, 8.673], [0.256, 5.11, 8.049], [4.69, 6.388, 11.705], [10.414, 3.822, 10.648], [3.306, 9.262, 6.183], [0.886, 7.475, 11.238], [5.082, 10.431, 9.759], [8.444, 2.309, 6.236], [2.645, 6.69, 23.602], [5.935, 7.013, 18.021], [2.641, 1.441, 23.605], [6.089, 4.451, 16.026], [6.143, 9.13, 23.661], [7.286, 8.626, 16.398], [4.39, 1.48, 21.651], [1.383, 9.981, 17.713], [9.644, 5.319, 22.131], [4.393, 2.734, 23.235], [0.894, 7.982, 23.233], [7.945, 10.458, 15.906], [7.892, 7.983, 23.232], [6.554, 2.804, 18.839], [3.266, 9.337, 18.497], [1.881, 2.874, 19.44], [7.892, 1.483, 21.65], [0.893, 2.732, 23.234], [0.667, 3.626, 16.131], [2.644, 9.131, 23.664], [4.194, 4.733, 18.145], [0.895, 4.204, 21.845], [0.889, 1.482, 21.649], [2.643, 3.882, 23.662], [9.642, 6.687, 23.603], [7.89, 6.733, 21.648], [9.14, 2.586, 18.293], [0.948, 1.121, 19.071], [6.141, 6.689, 23.603], [9.643, 3.878, 23.656], [4.437, 2.504, 14.637], [2.645, 0.069, 22.136], [7.906, 1.383, 19.482], [6.143, 1.44, 23.605], [6.143, 5.319, 22.132], [1.01, 1.927, 17.068], [9.624, 5.28, 20.014], [7.857, 6.142, 19.434], [4.182, 4.0, 16.315], [7.893, 9.456, 21.845], [6.143, 0.069, 22.135], [9.644, 9.127, 23.656], [6.144, 3.881, 23.66], [7.751, 3.403, 17.075], [4.391, 6.73, 21.646], [9.753, 0.445, 19.954], [6.375, 0.098, 19.966], [0.766, 4.928, 17.588], [6.25, 10.436, 14.728], [4.393, 4.204, 21.846], [4.393, 7.981, 23.233], [9.244, 3.826, 15.592], [2.857, 7.466, 18.298], [7.893, 2.734, 23.234], [4.892, 0.864, 15.882], [4.34, 6.531, 19.346], [4.393, 9.454, 21.846], [8.184, 8.036, 19.131], [0.991, 4.658, 19.457], [6.51, 9.058, 18.491], [9.645, 0.069, 22.133], [0.897, 9.455, 21.846], [2.643, 5.319, 22.133], [7.892, 4.205, 21.844], [4.093, 2.242, 17.266], [6.959, 1.776, 16.182], [2.7, 5.408, 20.084], [3.454, 10.289, 15.019], [2.582, 0.172, 19.894], [9.643, 1.437, 23.606], [0.892, 6.73, 21.648], [4.794, 8.53, 19.579], [9.304, 4.961, 13.721], [6.841, 6.521, 16.183], [10.106, 8.792, 18.42], [8.09, 5.388, 17.602], [9.75, 10.368, 15.23], [1.609, 5.655, 13.834], [3.144, 5.216, 9.442], [5.256, 8.988, 13.569], [2.445, 4.576, 15.447], [7.912, 0.048, 17.936], [5.662, 6.732, 14.119], [1.284, 0.319, 15.573], [1.171, 2.364, 14.43], [4.401, 2.928, 19.438], [4.868, 9.994, 17.423], [6.072, 5.422, 20.069]]}, "structure_after_r2SCAN": {"cell_angstrom": [10.5, 10.5, 29.0], "elements": "O O O O Si O O Si O O O Si O O Si O O Si O O O O O O O O O O Si O Si O Si O O Si O Si O O O O Si O Si O O Si O O Si Si Si O O Si O O O O O Si Si O Si Si O Si Si Si O O O O O O O O O O Hf Hf Hf Hf Hf O Hf O O Hf Hf O O O O O O O O Hf O O O Hf Hf O Hf O O Hf Hf O Hf O O Hf O O O O O O Hf O O Hf Hf Hf O O Hf Hf Hf O Hf O O O O O O O O O Ag Dy Ag O O Ag Ag Dy O O O Dy O Dy O O", "tags": "0100001010110000100011001011011001110111011010101010100011111110001101102121212122212111221212222211221212211112222121111221121121112222111112211111111111111111", "positions_angstrom": [[1.927, 1.31, 7.732], [7.148, 9.25, 12.292], [3.949, 4.829, 5.96], [0.362, 1.265, 5.611], [1.901, 1.433, 6.099], [4.692, 8.739, 5.476], [7.409, 5.988, 12.264], [2.369, 4.428, 6.09], [1.467, 1.098, 12.249], [0.579, 6.617, 7.534], [0.535, 6.455, 12.283], [5.829, 5.872, 12.795], [9.398, 4.539, 7.311], [5.057, 4.369, 8.161], [8.849, 8.543, 6.156], [2.846, 0.21, 5.584], [1.102, 9.024, 12.0], [0.757, 1.27, 8.848], [10.086, 7.746, 5.435], [2.122, 8.178, 5.955], [9.516, 10.639, 11.741], [8.895, 4.2, 10.922], [7.41, 8.107, 5.523], [7.438, 3.297, 8.537], [5.251, 2.496, 9.845], [5.612, 6.641, 6.77], [4.781, 7.908, 9.587], [2.493, 7.214, 10.658], [5.364, 5.053, 6.73], [0.641, 3.63, 12.063], [4.637, 2.905, 12.993], [6.166, 9.104, 7.594], [8.04, 3.655, 7.06], [3.135, 3.198, 12.398], [0.403, 5.085, 9.657], [9.008, 7.969, 9.34], [9.86, 1.13, 8.043], [0.603, 10.465, 11.496], [5.104, 1.545, 12.17], [0.452, 2.608, 9.722], [2.357, 2.89, 5.537], [8.255, 9.238, 9.932], [7.835, 5.435, 10.804], [6.804, 4.389, 6.249], [1.673, 2.596, 12.816], [1.598, 4.3, 7.546], [4.077, 8.961, 12.009], [5.981, 8.136, 6.287], [7.25, 0.971, 10.806], [1.528, 5.65, 5.336], [5.659, 1.154, 10.68], [9.491, 1.085, 6.456], [6.066, 3.704, 9.241], [8.904, 10.156, 6.004], [3.611, 9.394, 7.782], [0.962, 7.053, 6.017], [5.51, 4.271, 12.84], [10.496, 7.843, 9.969], [8.3, 6.545, 9.733], [0.992, 0.09, 9.901], [6.429, 4.839, 10.282], [8.025, 10.103, 11.298], [4.034, 7.729, 11.042], [8.875, 8.168, 7.73], [4.966, 9.235, 8.673], [0.256, 5.11, 8.049], [4.72, 6.396, 11.701], [10.445, 3.841, 10.635], [3.306, 9.262, 6.183], [0.98, 7.587, 11.253], [5.089, 10.48, 9.708], [8.444, 2.309, 6.236], [3.308, 6.985, 23.44], [6.438, 7.302, 17.776], [3.303, 1.736, 23.443], [6.491, 4.645, 15.852], [6.805, 9.425, 23.498], [7.801, 8.833, 16.138], [5.052, 1.775, 21.488], [1.99, 10.204, 17.641], [10.306, 5.614, 21.968], [5.056, 3.028, 23.072], [1.557, 8.277, 23.07], [8.435, 10.657, 15.683], [8.554, 8.278, 23.07], [7.137, 3.034, 18.713], [3.901, 9.573, 18.348], [2.517, 3.17, 19.298], [8.555, 1.778, 21.488], [1.556, 3.027, 23.071], [1.028, 3.797, 16.113], [3.306, 9.425, 23.502], [4.76, 4.956, 18.049], [1.557, 4.499, 21.682], [1.552, 1.776, 21.486], [3.306, 4.176, 23.5], [10.304, 6.982, 23.44], [8.553, 7.027, 21.486], [9.662, 2.837, 17.969], [1.642, 1.379, 18.998], [6.804, 6.984, 23.44], [10.306, 4.173, 23.494], [4.648, 2.642, 14.57], [3.308, 0.364, 21.973], [8.542, 1.613, 19.281], [6.805, 1.735, 23.443], [6.805, 5.614, 21.969], [1.608, 2.127, 17.003], [10.266, 5.534, 19.856], [8.522, 6.373, 19.286], [4.604, 4.21, 16.26], [8.555, 9.75, 21.682], [6.806, 0.364, 21.973], [10.306, 9.422, 23.494], [6.806, 4.176, 23.497], [8.152, 3.633, 16.924], [5.053, 7.025, 21.483], [10.39, 0.749, 19.775], [7.038, 0.34, 19.787], [1.25, 5.161, 17.479], [6.686, 10.656, 14.528], [5.055, 4.498, 21.683], [5.055, 8.276, 23.07], [9.639, 4.055, 15.439], [3.497, 7.714, 18.11], [8.556, 3.028, 23.071], [5.424, 1.111, 15.762], [4.975, 6.793, 19.204], [5.056, 9.748, 21.684], [8.777, 8.259, 18.897], [1.65, 4.956, 19.336], [7.104, 9.296, 18.303], [10.307, 0.363, 21.971], [1.559, 9.75, 21.684], [3.306, 5.613, 21.97], [8.555, 4.5, 21.681], [4.677, 2.455, 17.208], [7.398, 1.972, 16.007], [3.336, 5.73, 19.936], [3.945, 10.415, 14.961], [3.294, 0.472, 19.747], [10.306, 1.731, 23.443], [1.554, 7.024, 21.486], [5.418, 8.795, 19.434], [9.781, 5.322, 13.761], [7.328, 6.718, 15.999], [10.717, 9.044, 18.335], [8.546, 5.607, 17.439], [10.27, 10.546, 15.082], [2.007, 5.806, 13.789], [3.142, 5.093, 9.783], [5.44, 9.136, 13.681], [2.827, 4.699, 15.384], [8.492, 0.281, 17.706], [5.783, 6.841, 14.09], [1.79, 0.494, 15.542], [1.458, 2.518, 14.384], [5.003, 3.126, 19.361], [5.479, 10.227, 17.255], [6.727, 5.724, 19.89]]}, "notes_on_the_results": {"known_limit": "Where our DFT code holds a lanthanide's 4f shell in the core, it uses pslibrary's PAW files with an added f projector. That projector was set by agreement with VASP, so a repeat in VASP isn't wholly independent. "}, "run_times": ["melt and quench of 2 cells with the learned potential PET-MAD, 64 runs (160 atoms): 2,062 to 4,887 s each on 4 vCPUs (AMD EPYC, Intel Xeon).", "r²SCAN relaxation in our DFT code, 120 runs (160 atoms): 135 to 909 s each on 16 vCPUs (AMD EPYC, Intel Xeon).", "HSE06 single point in our DFT code, 3 runs (160 atoms): 547 to 818 s each on 16 vCPUs (AMD EPYC)."]}